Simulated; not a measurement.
{"material": "amorphous SiO₂/largely crystalline HfO₂ with an oxide layer of 75% Dy and 25% Sc", "family": "dipole layers between amorphous silica and largely crystalline hafnia", "design": {"dopant": "Sc", "codopant": "Dy", "share": 75}, "added_cations_1e14_per_cm2": {"Dy": 5.44, "Sc": 1.81}, "method": "Learned potentials made this structure. NEP89 quenched the two films, and PET-MAD relaxed them, and then, with every mass set to 25 u, melted the middle of the stack at 5000 K, held it at 3200 K for 4.5 ps, cooled it to 1400 K in 9 ps and then to 100 K, and relaxed it. r²SCAN in our DFT code at 500 eV (PAW, Γ point, dipole correction) then relaxed it for up to 12 steps, towards 0.12 eV/Å. Atoms tagged 0 stayed where the potentials put them, and those tagged 2 moved as one body. The undoped stacks' and crystalline oxides' values were calculated beforehand in our DFT code, with the same PAW files. A threshold shift is the vacuum step of a blank, which is the same stack with a layer of HfO₂, less this stack's. The learned potential is poor for open 4f shells, so it melted Y in place of Dy, and only the DFT relaxation tells the two apart. There Dy is trivalent, with its 4f electrons held in the core, so their levels are left out of the gap.", "check_against_measurements": "This method missed its check: for six elements, differences between mean shifts were 0.32 V off, where 0.25 was allowed and predicting no change gives 0.44. That supports a large change's direction, and not its size. The other quantities are unchecked. Measured with Dy alone, in other stacks: about −0.25 V from a 1 nm cap, of which an unknown share reached the interface (Van Elshocht et al., Journal of Vacuum Science and Technology B 27, 209, 2009). Measured with Sc alone, in other stacks: −0.05 V for a whole film of its oxide, with fixed charge taken out (Adachi et al., ECS Transactions 11(4), 157, 2007).", "limits": "There is no silicon channel, gate metal or fixed charge, and the layer was put at the interface by hand. The potentials have no explicit long-range electrostatics. PET-MAD's energies favour large dipoles more than r²SCAN's do, so it probably exaggerates differences between layers. The slab's free faces can set its gap. The melt's height is fixed by an assumed volume for each oxide, which the added thickness mostly repeats.", "note": "This is one small glass. Its step scatters from glass to glass by 0.6 to 1.2 V, depending on the layer, so only the mean of many is a prediction. A state's shares are as our DFT code divides it among the atoms, and another division would give other shares.", "caution": "Some of these results are doubtful; see the notes after them.", "zero_of_the_shifts": "The blank only adds HfO₂ to HfO₂, which should shift nothing, yet its vacuum step lies 0.26 ± 0.05 V from that of the stack with no layer, for an unknown cause. So the zero of these shifts is unsure by about that much, and those from the blank were mostly more negative than the measured ones.", "threshold_shift_of_all_cells_V": {"mean": -0.432, "standard_error": 0.078, "cells": 127, "mean_from_the_stack_with_no_layer": -0.169}, "r2SCAN": {"vacuum_step_hafnia_less_silica_eV": -1.105, "slab_gap_eV": 3.81, "highest_filled_state_shares": {"O": 0.95, "Si": 0.03, "Hf": 0.0, "Sc": 0.0, "Dy": 0.02}, "lowest_empty_state_shares": {"O": 0.27, "Si": 0.02, "Hf": 0.04, "Sc": 0.64, "Dy": 0.03}, "threshold_shift_V": -0.572, "largest_force_left_eV_per_angstrom": 0.996, "dopants": {"Dy": {"effective_coordination_number": 5.63, "oxygen_bond_angstrom": 2.289, "share_of_its_oxygens_on_Si": 0.44, "share_of_its_oxygens_on_Hf": 0.59}, "Sc": {"effective_coordination_number": 4.08, "oxygen_bond_angstrom": 2.047, "share_of_its_oxygens_on_Si": 0.71, "share_of_its_oxygens_on_Hf": 0.43}}, "Si_O_Si_bridges": 40, "oxygens_on_one_Si": 16, "O_O_bonds": 0}, "structure_from_the_learned_potentials": {"cell_angstrom": [10.5, 10.5, 29.0], "elements": "O O O O Si O O Si Si Si O O Si O O O O Si Si O O O O O Si Si O Si O O O O O Si Si Si O Si Si Si Si O O O O O O Si O O O O O O O O O O Si Si Si O O Si O O Si O O O Si O O O Hf O O Hf O O O Hf O O Hf O Hf Hf O O O O Hf Hf Hf O O O Hf Hf O O O O O O O Hf Hf Hf Hf O O Hf Hf O O O O Hf O O Hf Hf O Hf O Hf O O O Hf O O O O O O Hf O O O O O Sc Dy Sc O Dy O O Dy O Dy O O Dy O Dy O O O O O", "tags": "01001011111001110110111010011010100000000111001001101010000100000110111021211212122221222112111221122222221111111222111112112112121212122222121111111111111111111111", "positions_angstrom": [[6.782, 2.084, 7.389], [8.701, 8.932, 10.525], [2.41, 1.189, 8.186], [6.141, 0.869, 5.15], [2.247, 6.938, 11.258], [6.708, 7.78, 6.418], [8.044, 8.461, 15.401], [10.374, 0.997, 11.392], [10.35, 5.545, 9.693], [6.893, 8.211, 16.538], [1.522, 7.925, 12.271], [4.824, 8.987, 5.27], [7.979, 6.825, 6.836], [2.321, 4.402, 16.744], [5.082, 5.612, 9.914], [1.132, 6.465, 10.111], [10.348, 5.186, 8.071], [2.423, 0.429, 9.629], [8.144, 7.604, 9.758], [9.706, 1.882, 7.792], [1.293, 0.888, 10.682], [5.744, 6.222, 12.344], [8.96, 6.276, 10.234], [5.014, 4.557, 7.586], [4.728, 2.143, 10.323], [10.426, 5.354, 6.456], [1.465, 5.712, 6.004], [9.691, 3.848, 12.061], [2.169, 9.378, 9.21], [2.702, 5.34, 8.282], [10.246, 4.149, 10.546], [10.083, 3.88, 5.899], [10.281, 2.31, 12.359], [9.359, 0.531, 8.626], [7.016, 2.098, 5.776], [4.957, 0.007, 5.878], [5.346, 5.989, 5.328], [6.513, 0.741, 8.246], [1.21, 9.049, 7.91], [5.143, 7.518, 5.938], [9.977, 2.309, 6.245], [6.552, 7.622, 10.179], [10.028, 10.233, 12.397], [3.787, 7.516, 10.862], [9.336, 6.486, 5.96], [7.905, 10.429, 8.265], [3.768, 0.836, 10.392], [2.366, 6.455, 7.155], [0.948, 1.643, 5.91], [5.173, 2.661, 11.807], [6.079, 1.409, 9.684], [7.331, 5.355, 7.025], [8.53, 7.834, 12.883], [8.602, 1.874, 5.436], [3.969, 3.373, 9.577], [1.222, 7.476, 7.7], [6.362, 3.542, 5.376], [3.753, 7.246, 6.801], [2.174, 0.802, 6.59], [5.295, 6.851, 10.921], [5.979, 4.816, 6.306], [10.334, 9.829, 8.185], [5.356, 10.391, 7.475], [4.13, 4.898, 8.903], [1.809, 9.721, 6.562], [6.31, 9.752, 16.699], [1.923, 3.137, 15.677], [3.577, 0.885, 5.77], [9.299, 1.034, 10.177], [0.273, 3.201, 15.577], [8.651, 9.247, 12.147], [8.545, 7.534, 8.156], [7.636, 5.623, 22.024], [8.116, 3.605, 17.839], [2.384, 6.742, 22.321], [2.271, 7.158, 20.103], [0.664, 7.469, 17.98], [9.386, 1.49, 22.322], [8.094, 4.621, 15.343], [7.634, 8.149, 21.832], [7.622, 1.081, 18.349], [4.134, 4.158, 23.421], [4.126, 2.902, 21.838], [5.885, 8.115, 23.784], [2.384, 1.493, 22.322], [9.051, 9.354, 19.64], [5.886, 6.741, 22.316], [4.134, 9.408, 23.419], [2.387, 5.308, 23.85], [0.52, 1.952, 18.186], [2.47, 1.874, 20.065], [0.631, 8.148, 21.835], [7.622, 7.826, 19.76], [9.606, 4.396, 16.616], [4.371, 3.254, 19.393], [5.888, 5.307, 23.844], [0.633, 2.899, 21.84], [0.944, 10.09, 19.318], [5.726, 0.213, 18.5], [5.886, 1.491, 22.321], [9.385, 2.863, 23.792], [2.382, 8.115, 23.79], [5.885, 0.055, 23.847], [2.386, 0.057, 23.848], [4.134, 0.376, 22.028], [7.634, 2.899, 21.836], [5.496, 4.703, 14.801], [9.914, 8.078, 16.376], [7.51, 2.809, 19.634], [0.85, 3.112, 19.743], [4.224, 7.891, 19.595], [4.948, 4.169, 17.461], [8.048, 3.661, 12.278], [0.634, 9.404, 23.419], [7.635, 9.403, 23.417], [9.386, 0.054, 23.849], [6.056, 4.101, 19.864], [4.42, 1.693, 18.016], [5.868, 6.805, 20.176], [9.62, 0.504, 18.608], [9.378, 6.877, 20.233], [7.636, 0.374, 22.03], [1.878, 5.76, 18.273], [4.382, 5.718, 16.204], [9.384, 8.112, 23.787], [0.397, 8.288, 19.8], [7.881, 7.664, 17.732], [7.636, 4.157, 23.417], [10.142, 10.067, 16.919], [9.384, 5.306, 23.846], [5.85, 1.59, 20.138], [0.636, 4.156, 23.423], [0.152, 4.657, 18.532], [5.884, 2.866, 23.789], [3.697, 6.689, 17.983], [0.636, 0.372, 22.029], [0.637, 5.621, 22.03], [2.384, 2.866, 23.794], [9.387, 6.74, 22.317], [4.126, 8.151, 21.834], [9.433, 2.011, 20.182], [4.134, 5.625, 22.029], [3.878, 9.572, 18.574], [2.089, 1.513, 16.026], [6.911, 1.966, 12.571], [1.153, 6.572, 13.884], [7.318, 10.486, 14.794], [0.525, 8.647, 14.907], [7.761, 5.805, 13.443], [5.765, 7.174, 16.168], [2.497, 5.552, 12.086], [2.417, 0.682, 18.102], [6.335, 1.752, 14.423], [0.318, 0.43, 14.908], [3.134, 6.159, 14.752], [10.292, 6.151, 15.875], [6.512, 3.304, 16.104], [7.488, 10.354, 12.66], [4.048, 4.545, 13.142], [6.093, 9.183, 19.669], [9.995, 5.103, 13.038], [2.581, 4.378, 19.573], [8.845, 0.979, 15.035], [2.668, 3.387, 14.295]]}, "structure_after_r2SCAN": {"cell_angstrom": [10.5, 10.5, 29.0], "elements": "O O O O Si O O Si Si Si O O Si O O O O Si Si O O O O O Si Si O Si O O O O O Si Si Si O Si Si Si Si O O O O O O Si O O O O O O O O O O Si Si Si O O Si O O Si O O O Si O O O Hf O O Hf O O O Hf O O Hf O Hf Hf O O O O Hf Hf Hf O O O Hf Hf O O O O O O O Hf Hf Hf Hf O O Hf Hf O O O O Hf O O Hf Hf O Hf O Hf O O O Hf O O O O O O Hf O O O O O Sc Dy Sc O Dy O O Dy O Dy O O Dy O Dy O O O O O", "tags": "01001011111001110110111010011010100000000111001001101010000100000110111021211212122221222112111221122222221111111222111112112112121212122222121111111111111111111111", "positions_angstrom": [[6.782, 2.084, 7.389], [8.781, 8.893, 10.542], [2.41, 1.189, 8.186], [6.141, 0.869, 5.15], [2.319, 6.975, 11.072], [6.708, 7.78, 6.418], [8.564, 8.523, 15.667], [10.438, 1.014, 11.354], [10.346, 5.53, 9.685], [7.099, 8.02, 16.215], [1.633, 7.925, 12.123], [4.824, 8.987, 5.27], [7.979, 6.825, 6.836], [2.478, 4.325, 16.401], [5.118, 5.587, 9.906], [1.111, 6.477, 10.036], [10.348, 5.186, 8.071], [2.454, 0.435, 9.618], [8.178, 7.6, 9.75], [9.706, 1.882, 7.792], [1.37, 1.012, 10.666], [5.791, 6.348, 12.226], [8.946, 6.247, 10.231], [5.014, 4.557, 7.586], [4.764, 2.114, 10.313], [10.426, 5.354, 6.456], [1.465, 5.712, 6.004], [9.735, 3.869, 12.049], [2.151, 9.389, 9.22], [2.702, 5.34, 8.282], [10.28, 4.121, 10.518], [10.083, 3.88, 5.899], [10.274, 2.29, 12.357], [9.359, 0.531, 8.626], [7.016, 2.098, 5.776], [4.957, 0.007, 5.878], [5.346, 5.989, 5.328], [6.513, 0.741, 8.246], [1.21, 9.049, 7.91], [5.143, 7.518, 5.938], [9.977, 2.309, 6.245], [6.572, 7.678, 10.05], [10.215, 10.216, 12.343], [3.828, 7.59, 10.618], [9.336, 6.486, 5.96], [7.905, 10.429, 8.265], [3.83, 0.783, 10.36], [2.366, 6.455, 7.155], [0.948, 1.643, 5.91], [5.244, 2.595, 11.791], [6.126, 1.405, 9.688], [7.331, 5.355, 7.025], [8.609, 7.927, 12.99], [8.602, 1.874, 5.436], [4.002, 3.362, 9.598], [1.222, 7.476, 7.7], [6.362, 3.542, 5.376], [3.753, 7.246, 6.801], [2.174, 0.802, 6.59], [5.323, 6.922, 10.798], [5.979, 4.816, 6.306], [10.334, 9.829, 8.185], [5.356, 10.391, 7.475], [4.13, 4.898, 8.903], [1.809, 9.721, 6.562], [6.38, 9.512, 16.378], [2.177, 3.129, 15.303], [3.577, 0.885, 5.77], [9.327, 1.017, 10.183], [0.518, 3.098, 15.158], [8.818, 9.251, 12.146], [8.545, 7.534, 8.156], [7.917, 5.566, 21.646], [8.532, 3.497, 17.596], [2.665, 6.685, 21.942], [2.588, 7.091, 19.756], [1.273, 7.516, 17.655], [9.667, 1.433, 21.944], [8.376, 4.658, 15.263], [7.915, 8.092, 21.454], [7.775, 1.029, 17.92], [4.415, 4.101, 23.042], [4.407, 2.844, 21.459], [6.165, 8.057, 23.405], [2.665, 1.436, 21.944], [9.307, 8.999, 18.3], [6.167, 6.683, 21.937], [4.414, 9.35, 23.04], [2.668, 5.251, 23.472], [0.749, 2.034, 17.739], [2.724, 1.813, 19.67], [0.912, 8.091, 21.456], [7.836, 7.738, 19.323], [9.981, 4.328, 16.378], [4.62, 3.136, 19.065], [6.168, 5.249, 23.466], [0.913, 2.842, 21.461], [0.968, 10.186, 19.146], [5.899, 0.129, 18.151], [6.166, 1.434, 21.942], [9.666, 2.806, 23.414], [2.663, 8.058, 23.412], [6.165, -0.002, 23.469], [2.666, -0.0, 23.47], [4.415, 0.319, 21.65], [7.915, 2.841, 21.458], [5.849, 4.576, 14.421], [10.514, 8.138, 16.138], [7.786, 2.667, 19.3], [1.124, 3.061, 19.37], [4.517, 7.84, 19.26], [5.183, 4.198, 17.065], [8.102, 3.684, 12.238], [0.915, 9.347, 23.041], [7.916, 9.346, 23.039], [9.666, -0.004, 23.47], [6.343, 3.972, 19.428], [4.648, 1.646, 17.642], [6.112, 6.728, 19.87], [9.852, 0.504, 17.926], [9.657, 6.937, 19.865], [7.916, 0.317, 21.652], [2.273, 5.7, 17.898], [4.854, 5.792, 15.8], [9.665, 8.055, 23.408], [0.681, 8.267, 19.393], [7.268, 7.057, 17.509], [7.917, 4.1, 23.039], [11.285, 10.091, 16.621], [9.665, 5.249, 23.468], [6.08, 1.486, 19.79], [0.916, 4.098, 23.045], [0.492, 4.722, 18.292], [6.164, 2.809, 23.41], [4.104, 6.71, 17.556], [0.916, 0.315, 21.651], [0.918, 5.564, 21.652], [2.664, 2.808, 23.416], [9.668, 6.683, 21.939], [4.407, 8.094, 21.456], [9.702, 1.782, 19.755], [4.415, 5.568, 21.651], [4.069, 9.549, 18.317], [2.469, 1.546, 15.64], [7.047, 1.946, 12.494], [1.387, 6.457, 13.69], [7.672, 10.447, 14.814], [0.929, 8.555, 14.55], [7.687, 5.913, 13.527], [6.33, 7.124, 15.092], [2.665, 5.584, 11.838], [2.55, 0.562, 17.711], [6.758, 1.688, 14.404], [0.689, 0.558, 14.649], [3.471, 6.092, 14.498], [10.674, 6.138, 15.758], [6.834, 3.272, 15.976], [7.749, 10.443, 12.663], [4.271, 4.56, 12.828], [6.366, 9.14, 19.353], [10.133, 5.108, 12.98], [2.901, 4.308, 19.219], [9.24, 0.776, 15.566], [2.822, 3.444, 13.895]]}, "notes_on_the_results": {"known_limit": "Where our DFT code holds a lanthanide's 4f shell in the core, it uses pslibrary's PAW files with an added f projector. That projector was set by agreement with VASP, so a repeat in VASP isn't wholly independent. "}, "run_times": ["melt and quench of 2 cells with the learned potential PET-MAD, 64 runs (164 atoms): 2,870 to 5,125 s each on 4 vCPUs (AMD EPYC).", "r²SCAN relaxation in our DFT code, 128 runs (164 atoms): 122 to 1,159 s each on 16 vCPUs (AMD EPYC, Intel Xeon).", "HSE06 single point in our DFT code, 4 runs (164 atoms): 461 to 818 s each on 16 vCPUs (AMD EPYC, Intel Xeon)."]}